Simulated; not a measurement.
{"formula": "BaFeF6", "space_group": "R-3m", "property": "relaxed structure and formation energy", "method": {"name": "r²SCAN+U (U = 2.5 eV on Fe)", "program": "dft", "known_error": "On oxides and halides with a U in our tests, it missed measured formation enthalpies by 0.03 eV per atom and volumes by 1% on average. Its competing phases and elements may have used one too. Put on one zero, their energies agreed within 0.13 meV per atom in nine of ten, but about one magnetic run in fifty ended in another state."}, "notes": ["The hull is built from a list of measured and predicted phases of these elements, in the same method. Most of those were relaxed by a learned potential and then loosely by DFT, which in a few left the potential's cell as it was.", "The energies of the metals with a U, and of O₂, F₂ and Cl₂, each have a shift that is fitted to measured formation enthalpies.", "In our tests on fluorides of Cr and Co, the method favoured the metal's higher valence by about 0.2 eV per metal atom, which bears on the energy above the hull.", "The states at the Fermi level are averaged over about 0.1 eV.", "The formation energy is relative to bcc Ba, Fe's fitted energy and F₂'s fitted energy.", "r²SCAN+U can choose the wrong magnetic order, or give one to a crystal that really has none."], "caution": "Some of these results are doubtful; see the notes after them.", "structure": {"cell": {"a": 7.398, "c": 7.068}, "sites": [["Ba", "3a", 0, 0, 0], ["Fe", "3b", 0, 0, 0.5], ["F", "18h", 0.1151, 0.8849, 0.6582]], "relaxed_in": "r²SCAN+U (U = 2.5 eV on Fe)", "before_relaxation": {"source": "a calculated one, made by putting other elements into a structure from the Materials Project or the Crystallography Open Database and relaxing it with the learned potential PET-OMat", "space_group": "R-3m", "cell": {"a": 7.507, "c": 7.228}, "sites": [["Ba", "3a", 0, 0, 0], ["Fe", "3b", 0, 0, 0.5], ["F", "18h", 0.1146, 0.8854, 0.6565]]}}, "values": {"formation_energy_eV_per_atom": -2.971, "energy_above_hull_meV_per_atom": 15, "band_gap_eV": 0.0, "states_at_fermi_level_per_eV_per_atom": 0.52, "unenhanced_sommerfeld_coefficient_mJ_per_K2_per_mol_of_atoms": 1.22, "density_g_per_cm3": 4.57, "volume_Å3_per_atom": 13.96, "magnetic_order": "ferromagnetic", "kind_of_order_is_decided_in_this_method": false, "net_moment_μB_per_formula_unit": 4.0, "dimensions_of_bonding": 3, "is_polar": false, "nearest_neighbours_Å": {"Fe–F": 1.85, "Ba–F": 2.8}, "neighbours": {"Ba": "12 F (6 at 2.80 and 6 at 2.83 Å)", "Fe": "6 F at 1.85 Å [FeF₆ octahedron]", "F": "1 Fe at 1.85 Å and 2 Ba at 2.80 and 2.83 Å"}, "shortest_distances_of_other_pairs_Å": {"Ba–Fe": 3.53}, "lowest_mixture_of_other_formulas": [{"formula": "BaFe2F10", "space_group": "Cmce", "share_of_atoms": 0.812, "formation_energy_eV_per_atom": -2.66, "structure_is_by_analogy": true}, {"formula": "BaF2", "space_group": "Fm-3m", "share_of_atoms": 0.188, "formation_energy_eV_per_atom": -4.197, "structure_is_from": "the Materials Project"}], "energy_above_that_mixture_meV_per_atom": -23}, "notes_on_the_results": {"notes": ["A learned potential took the relaxation's first steps, and DFT finished it. Its relaxation looked for no distortion of lower symmetry, except any that an order of spins or orbitals brings. A separate calculation of its harmonic phonons, in the same method, gave an imaginary mode. That may mean that the crystal would distort at 0 K, but in a metal or a magnet it can also be only an error of that calculation. These values are for the structure as given.", "A like structure relaxes to a lower minimum, which may have another magnetic order, so the kind of order isn't decided.", "Through its 12 F, Ba shares faces with 2 Fe, edges with 6 Ba, and corners with 6 Fe. Through its 6 F, Fe shares faces with 2 Ba, and corners with 6 Ba.", "The crystal lies 15 meV per atom above another structure of this formula, one built by analogy with a form of BaNiF₆, in space group C2/m, which starts out like this one and relaxes to a lower minimum. That structure has a formation energy of −2.986 eV per atom and 14.0 Å³ per atom, and is listed with 8 atoms in its primitive cell. On its own mesh of k-points, that structure's gap is 0.6 eV in r²SCAN+U (a full calculation may find another magnetic order, and a gap that differs by about 1 eV).", "The Fe ions lie on a symmetry axis and, by a rough count from the net moment, may have their d level partly filled. Uniform strains that split it led to no clearly lower state, but no run started from a Jahn–Teller distortion that alternates from ion to ion. So r²SCAN+U could have missed a gap that needs such a distortion, or an order of the orbitals or charges.", "Occupations of the d shells' natural orbitals, out of 1 for each spin, with U = 2.5 eV on Fe: Fe, majority 0.99 × 3, 0.84 × 2 and minority 0.28 × 2, 0.13 × 3.", "The electrons with a U may settle in several states, and this is the lowest that a search found in this cell.", "The crystal comes out as a metal with its U, which suits insulators: a U favours moments, and an order of charges or orbitals that would open a gap can be missed."]}, "run_times": {"relaxation_and_ground_state": ["r²SCAN+U single point, 23 runs (spin-polarised): from 6 s (8 atoms, 54 k-points, light settings) to 1.7 min (16 atoms, 500 k-points) on 4 vCPUs, summing to 6.9 min.", "r²SCAN+U single point, 2 runs (spin-polarised): 11 s (8 atoms, 10×10×10 k-mesh) and 16 s (32 atoms, 80 k-points, light settings) on 16 vCPUs.", "r²SCAN+U search for the lowest filling of the orbitals, 3 runs (8 atoms, 3×3×3 k-mesh, spin-polarised, light settings): 4 to 52 s each on 4 vCPUs (Intel Xeon), summing to 98 s.", "r²SCAN+U relaxation, 2 runs (8 atoms, spin-polarised, 6 steps): 9 s (100 k-points) and 25 s (325 k-points) on 4 vCPUs (Intel Xeon).", "r²SCAN+U single point (8 atoms, 7×7×7 k-mesh, light settings): 8 s on 4 vCPUs (AMD EPYC).", "r²SCAN+U single point, 3 runs (spin-polarised, light settings): from 11 s (16 atoms, 216 k-points) to 27 s (16 atoms, 250 k-points) on 16 vCPUs (AMD EPYC), summing to 53 s.", "r²SCAN+U single point with band energies, 2 runs (8 atoms, 10×10×10 k-mesh, spin-polarised): 29 s (bands at 21 k-points) and 63 s (bands at 252 k-points) on 4 vCPUs (Intel Xeon).", "Together these used 64 vCPU-minutes."]}}